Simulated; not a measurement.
{"formula": "Ba7Ca2", "space_group": "P-31m", "property": "relaxed structure and formation energy", "method": {"name": "r²SCAN", "program": "dft", "known_error": "On alloys and other crystals with few anions or none in our tests, it missed measured formation enthalpies by 0.05 eV per atom and volumes by 1.5% on average. Its competing phases and elements may have used any of our builds. Put on one zero, their energies agreed within 0.13 meV per atom in nine of ten, but about one magnetic run in fifty ended in another state."}, "notes": ["A learned potential took the relaxation's first steps, and DFT finished it. No distortion of lower symmetry was looked for, except any that an order of spins or orbitals brings, so the crystal may be unstable against one.", "The hull is built from a list of measured and predicted phases of these elements, in the same method. Most of those were relaxed by a learned potential and then loosely by DFT, which in a few left the potential's cell as it was.", "The states at the Fermi level are averaged over about 0.1 eV.", "A label such as Ba1 counts that element's sites, in the structure's order.", "The formation energy is relative to bcc Ba and fcc Ca.", "Our list of phases has no other structure of this formula, so none was compared."], "caution": "Some of these results are doubtful; see the notes after them.", "values": {"formation_energy_eV_per_atom": 0.005, "energy_above_hull_meV_per_atom": 5, "cohesive_energy_eV_per_atom": 2.04, "band_gap_eV": 0.0, "states_at_fermi_level_per_eV_per_atom": 0.78, "unenhanced_sommerfeld_coefficient_mJ_per_K2_per_mol_of_atoms": 1.85, "density_g_per_cm3": 3.07, "volume_Å3_per_atom": 62.68, "magnetic_order": "ferrimagnetic", "kind_of_order_is_decided_in_this_method": false, "net_moment_μB_per_formula_unit": 0.08, "dimensions_of_bonding": 3, "is_polar": false, "nearest_neighbours_Å": {"Ba–Ca": 4.32, "Ba–Ba": 4.35}, "neighbours": {"Ba1": "6 Ba at 4.35 Å and 6 Ca at 4.47 Å [cuboctahedron]", "Ba2": "2 Ca at 4.32 Å and 10 Ba at 4.35 to 4.69 Å [cuboctahedron]", "Ca": "9 Ba (6 at 4.32 and 3 at 4.47 Å) and 3 Ca at 4.47 Å [cuboctahedron]"}, "lowest_mixture_of_other_formulas": [{"formula": "Ba", "share_of_atoms": 0.778}, {"formula": "Ca", "share_of_atoms": 0.222}], "energy_above_that_mixture_meV_per_atom": 5}, "structure": {"cell": {"a": 7.749, "c": 10.849}, "sites": [["Ba", "1a", 0, 0, 0], ["Ba", "6k", 0.3375, 0, 0.3207], ["Ca", "2c", "1/3", "2/3", 0]], "relaxed_in": "r²SCAN", "before_relaxation": {"source": "a calculated one from the Alexandria database", "space_group": "P-31m", "cell": {"a": 7.541, "c": 10.711}, "sites": [["Ba", "1a", 0, 0, 0], ["Ba", "6k", 0.3381, 0, 0.325], ["Ca", "2c", "1/3", "2/3", 0]]}}, "notes_on_the_results": {"notes": ["The relaxed crystal is itself among the listed phases, one from Alexandria.", "The magnetic order is undecided, since a rougher run with opposed spins, which are slight within the atomic spheres, ended near or below parallel spins and wasn't followed up. DFT often gives a metal weak moments that the real one lacks, so this one's may not be real.", "In its magnetic order, a distortion shifts atoms by up to 0.03 Å, which is averaged out in the structure that is given."]}, "run_times": {"relaxation_and_ground_state": ["The learned potential PET-MAD, first guess at the structure, which DFT may not use (9 atoms): 13 s on 4 vCPUs (AMD EPYC).", "r²SCAN single point, 7 runs (9 atoms): from 12 s (81 k-points, light settings) to 2.0 min (81 k-points, spin-polarised, light settings) on 4 vCPUs (AMD EPYC), summing to 7.5 min.", "r²SCAN single point, 11 runs (spin-polarised, light settings): from 25 s (18 atoms, 50 k-points) to 77 s (18 atoms, 48 k-points) on 16 vCPUs (AMD EPYC), summing to 10 min.", "r²SCAN relaxation, 10 runs (spin-polarised): from 47 s (9 atoms, 81 k-points, 7 steps) to 3.5 min (18 atoms, 40 k-points, 6 steps) on 16 vCPUs (AMD EPYC), summing to 17 min.", "r²SCAN single point with band energies (9 atoms, 192 k-points, bands at 50 k-points, spin-polarised): 72 s on 16 vCPUs (AMD EPYC).", "Together these used 8.0 vCPU-hours."]}}